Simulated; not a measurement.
{"formula": "NaVSi2O6", "space_group": "C2/c", "property": "the elastic constants, and the bulk, shear and Young's moduli", "method": {"name": "small strains, starting from the crystal as relaxed in MS2", "program": "VASP 6.6.1", "run_in": "MS2", "as_run": ["VASP strained the relaxed crystal, in MS2."], "in_general": "The cell is strained slightly along each independent direction, its atoms are relaxed, and the elastic constants are read from the stresses, in the ground state's own method and magnetic order. The moduli are Hill's means for a dense polycrystal at 0 K. They say how a perfect crystal gives at first, and nothing of when it yields or breaks. Our DFT code, VASP or ABINIT gives the forces and stresses, and our own scripts fit the constants to them. Outside our DFT code they also relax the atoms, and they correct VASP's stress for its cutoff."}, "notes": ["VASP strained the relaxed crystal, in MS2."], "values": {"bulk_modulus_in_GPa": 126, "shear_modulus_in_GPa": 71, "Young's_modulus_in_GPa": 179}, "structure": {"cell": {"a": 9.671, "b": 8.699, "c": 5.298, "beta": 107.03}, "sites": [["Na", "4e", 0, 0.1987, 0.25], ["V", "4e", 0, 0.5965, 0.25], ["Si", "8f", 0.21, 0.0909, 0.7616], ["O", "8f", 0.1142, 0.4176, 0.1432], ["O", "8f", 0.1402, 0.2582, 0.6919], ["O", "8f", 0.1481, 0.0095, 0.9868]], "relaxed_in": "MS2", "starting_structure": "a measured one from the Crystallography Open Database"}, "notes_on_the_results": {"notes": ["Elastic constants in GPa (atoms relaxed under strains of about 1%, x along a and y in the plane of a and b): C₁₁ = 217, C₁₂ = 91.9, C₁₃ = 59.0, C₂₂ = 206, C₂₃ = 72.1, C₃₃ = 281, C₄₄ = 66.5, C₅₅ = 52.7, C₆₆ = 87.0, C₁₅ = 14.8, C₂₅ = 13.1, C₃₅ = 13.2, C₄₆ = 4.6.", "A polycrystal, by Hill's mean: bulk modulus 126 GPa, shear modulus 70.9 GPa, Young's modulus 179 GPa, Poisson's ratio 0.26."]}, "run_times": {"this_calculation": ["The learned potential PET-OMat, finite-difference Hessian to precondition DFT's relaxation, 9 runs (20 atoms): 9 to 14 s each on 4 vCPUs (AMD EPYC), summing to 1.9 min.", "VASP, MS2 relaxation in a fixed cell for the elastic constants, 5 runs (20 atoms, 90 k-points, spin-polarised): from 18 min (3 steps) to 30 min (4 steps) on 16 vCPUs, summing to 1.9 h.", "VASP, MS2 relaxation in a fixed cell for the elastic constants, 4 runs (20 atoms, 90 k-points, spin-polarised): from 29 min (4 steps) to 39 min (10 steps) on 32 vCPUs, summing to 2.2 h.", "Together these used 100 vCPU-hours."]}}